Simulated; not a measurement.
{"formula": "Cs2RbAlH6", "space_group": "Fm-3m", "property": "spin–orbit splittings at the band edges", "method": {"name": "r²SCAN with spin–orbit coupling", "program": "dft", "known_error": "In our tests on 11 semiconductors with no atom heavier than tellurium, r²SCAN's split-off energies were typically 5% under the measured ones (in Carrier and Wei, arXiv:cond-mat/0403409), while its gaps are usually too narrow, and its spin splittings have had only one test against measurement (Sakano et al., arXiv:1205.3005)."}, "notes": ["The bands, and so the gap, were made self-consistent with spin–orbit coupling, with no atom moved.", "The crystal has an inversion, which with time reversal keeps every level twofold, so no band's spins are split.", "Coordinates of k are in the reciprocal axes of the conventional cell.", "The remaining notes are on the crystal's structure and ground state.", "The gap in r²SCAN is typically 20 to 30% too narrow, by our tests."], "structure": {"cell": {"a": 8.99}, "sites": [["Cs", "8c", 0.25, 0.25, 0.25], ["Rb", "4a", 0, 0, 0], ["Al", "4b", 0.5, 0.5, 0.5], ["H", "24e", 0.3027, 0, 0]], "relaxed_in": "r²SCAN", "starting_structure": "a calculated one from the Alexandria database"}, "values": {"r²SCAN_gap_without_the_coupling_eV": 3.43, "r²SCAN_gap_with_the_coupling_eV": 3.43, "valence_top_at": "near k = (0.58, 0.58, 0)", "conduction_bottom_at": "Γ", "valence_spin_splitting_meV": 0, "valence_spin_splitting_coefficient_α_eV_Å": 0, "conduction_spin_splitting_meV": 0, "conduction_spin_splitting_coefficient_α_eV_Å": 0}, "ground_state": {"method": "r²SCAN", "program": "dft", "energy_above_hull_meV_per_atom": 0, "magnetic_order": "none"}, "notes_on_the_results": {"notes": ["Without the coupling, neither edge is a threefold level that lies clear of the other bands, so no split-off energy is given."]}, "run_times": {"this_property": ["r²SCAN+SOC single point with band energies (10 atoms, 4×4×4 k-mesh, with a search for the band edges over many further k-points): 4 s on 16 vCPUs (AMD EPYC)."]}}